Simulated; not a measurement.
{"formula": "Ag6ZnF8", "space_group": "R-3", "property": "lattice thermal conductivity", "of": {"temperature_K": 600}, "method": {"name": "the phonons' Boltzmann equation with three-phonon, four-phonon and isotope scattering, and wave-like tunnelling between branches, on forces from r²SCAN", "program": "The DFT code, phono3py 4.13 and FourPhonon 1.3, with our own scripts for the force constants", "known_error": "In our tests near 300 K, some in PBEsol, crystals that were too anharmonic for this method or had imaginary modes came out at 0.3 to 4 times the measured value."}, "notes": ["The crystal is taken as perfectly ordered, and any mixing of its elements on one kind of site, as in a solid solution, would usually lower the conductivity, and greatly if their masses differ widely.", "An element's sites are numbered in the order in which the structure lists them.", "Wavevectors q are in the reciprocal axes of the conventional cell.", "The remaining notes are on the crystal's structure and ground state.", "r²SCAN puts Cu's and Ag's filled d levels too high, so such a compound's gap is typically 1 to 2 eV too narrow, and can close."], "caution": "Some of these results are doubtful; see the notes after them.", "values": {"conductivity_W_per_m_K": null}, "structure": {"cell": {"a": 7.089, "c": 14.156}, "sites": [["Ag", "18f", 0.0051, 0.4203, 0.0924], ["Zn", "3a", 0, 0, 0], ["F", "6c", 0, 0, 0.3476], ["F", "18f", 0.027, 0.2453, 0.9175]], "relaxed_in": "r²SCAN", "starting_structure": "a calculated one from the Alexandria database"}, "ground_state": {"method": "r²SCAN", "program": "dft", "energy_above_hull_meV_per_atom": 16, "magnetic_order": "none"}, "notes_on_the_results": {"notes": ["The conductivity isn't settled, since in displacements as large as thermal motion's at 600 K the cubic forces are 44.6% of the harmonic ones, and we trust force constants of the lattice at rest only up to 30%. The fitted force constants give no imaginary phonon.", "Its phonons' widths are on average 41.2% of their frequencies, counting none as over 100%, where we trust this perturbation theory only up to 8%. Without four-phonon scattering, whose calculated rates are unsure once they are so high, the mean width would be 24.7%. The solution itself came to 0.59 W/(m K), as a mean over directions. That and the figures below may be far off, and count as no values. In our tests, crystals that were too anharmonic mostly came out at 0.4 to 0.9 times their measured conductivities, but CuI at 4 times. The force constants were fitted to the forces in 92 randomly displaced supercells, with Born charges found by perturbation theory with r²SCAN.", "By direction, the solution came to 0.58 W/(m K) in the plane of a and b, and 0.60 along c.", "The heat capacity is 2.97 MJ/(m³ K). In displacements as large as classical thermal motion's, the cubic forces are 45% of the harmonic ones. The strongest bonds set that figure, which says little of a loosely held atom. Over all the modes, most of which carry little heat, the phonons' widths are on average 41.2% of their frequencies, and would be 24.7% without four-phonon scattering. Four-phonon collisions make 40% of the scattering of those that carry the heat.", "Half of the heat is carried by phonons below 34 cm⁻¹, and nine tenths below 212, in a spectrum that reaches 424 and whose widest gap runs from 390 to 421. Half is carried by free paths of over 0.71 nm, in modes that hold 1.3% of the heat capacity. Half is carried by phonons that are faster than 1.3 km/s, and half by those that live longer than 0.49 ps. These medians follow whichever modes still carry the heat, so more scattering can raise them.", "By frequency, in steps of 50 cm⁻¹ from zero, the shares of the heat are 60, 15, 9, 5, 5 and 4%, with 3% above 300. By branch, counted from the lowest at each wavevector, the first 6 carry 22, 23, 12, 1, 1 and 1%, and the other 39 together 39%.", "These are the 8 modes with the largest shares of the heat on this mesh of 441 wavevectors, each with its number of equivalent wavevectors, its frequency, speed and lifetime, and their joint share: branch 1 at q = (1/7, 0, 0), ×6, 10 cm⁻¹, 1.7 km/s, 4.2 ps, 5.6%; branch 2 at q = (1/7, 0, 0), ×6, 13 cm⁻¹, 1.9 km/s, 3.0 ps, 4.9%; branch 3 at q = (1/7, 0, 0), ×6, 28 cm⁻¹, 3.3 km/s, 0.88 ps, 4.5%; branch 3 at q = (0, 0, 1/3), ×2, 30 cm⁻¹, 3.5 km/s, 1.6 ps, 3.7%; branch 1 at q = (1/7, 0, 1/3), ×6, 16 cm⁻¹, 1.5 km/s, 2.5 ps, 2.4%; branch 2 at q = (0, 1/7, 1/3), ×6, 17 cm⁻¹, 1.6 km/s, 2.3 ps, 2.4%; branch 2 at q = (1/7, 0, 1/3), ×6, 19 cm⁻¹, 1.7 km/s, 1.8 ps, 2.3%; branch 2 at q = (1/7, 1/7, 0), ×6, 23 cm⁻¹, 1.8 km/s, 1.5 ps, 1.6%. The modes nearest Γ also stand for the longer waves that the mesh misses, so their shares, and those of the lowest frequencies, depend on the mesh. The four-phonon rates are sampled at random, so the lifetime and share of a mode that is scattered mostly that way can be far off.", "It would be 13% higher without four-phonon scattering, the same with one isotope of each element, and the same by relaxation times, which treat every collision as resisting the flow. Tunnelling between modes gives 83% of it, or 0.48 W/(m K), which is left out of the shares of the heat above. Our own correction for the longest sound waves, which phono3py's mesh samples poorly, gives 2% of the conductivity. In grains of 100 nm, whose walls scatter every phonon, it is 0.58 W/(m K), or 98% as much. That includes 0.48 W/(m K) of tunnelling, which was calculated again with the walls' scattering added to the modes' widths. Of the heat in those grains, tunnelling aside, half is carried below 35 cm⁻¹ and nine tenths below 215, and the lowest three branches carry 57%. With tunnelling, the conductivity within such a grain is 0.58 W/(m K) along a, 0.58 along b and 0.60 along c. Tunnelling isn't calculated again for the mean values without four-phonon scattering and with one isotope of each element, but is held at 0.48 W/(m K).", "By the fitted force constants, the lowest optical mode at Γ is 45 cm⁻¹, moving the atoms mostly perpendicular to c, with 88% of its kinetic energy on Ag and 12% on F (11% on F1); and the lowest mode of the waves that double the cell, at q = (1/2, 0, 1/2), is 34 cm⁻¹, with 85% of its kinetic energy on Ag and 12% on F. Under 40 cm⁻¹ the fit can be off by tens of cm⁻¹, and can hide a weak instability. A mode can be low because its atoms are heavy, so these shares needn't show which atom is held most loosely.", "At 600 K its phonons are strongly damped. Heat then also shifts their frequencies, which is left out, and can change the value by a third or more.", "A separate calculation of its harmonic spectrum, by frozen waves, found no imaginary mode at its own wavevectors."]}, "run_times": {"this_property": ["Drawing of randomly displaced supercells: 2 s on 4 vCPUs (Intel Xeon).", "r²SCAN single point, 94 runs: from 8 s (45 atoms, 12 k-points) to 39 s (75 atoms, 16 k-points) on 16 vCPUs, summing to 27 min.", "r²SCAN single point, 2 runs (45 atoms, 9 k-points): 18 to 21 s each on 4 vCPUs (AMD EPYC).", "r²SCAN DFPT permittivity and Born charges with their ground state (15 atoms, 5×5×5 k-mesh, further k-points of its own for the field's response): 63 s on 16 vCPUs (AMD EPYC).", "phono3py and FourPhonon, phonon Boltzmann transport with three-phonon scattering and randomly sampled four-phonon processes, after a fit of force constants to given forces (15 atoms, 441 three-phonon q-points): 3.9 min on 16 vCPUs (Intel Xeon).", "Together these used 8.7 vCPU-hours."]}}